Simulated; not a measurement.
{"formula": "Sr3SnTe4", "space_group": "P4/mmm", "property": "orbital make-up of the electronic states", "method": {"name": "r²SCAN+rVV10, with Löwdin's projections of the states", "program": "our DFT code", "known_error": "In our tests on 61 crystals, our DFT code and VASP agreed within 0.05 eV on a centre and 1 point on a share nine times in ten, but another choice of orbitals often changes a share by 10 to 60% of itself, and typically moves a centre by 0.1 eV, or by 0.3 for an early metal's d and 0.7 for a metal's p."}, "notes": ["Our DFT code projects the states on free atoms' orbitals, made orthogonal by Löwdin's method, and our own script averages over energy, so counts and shares are approximate.", "A shell's centre is the mean energy of the middle 80% of its filled states, over all its element's atoms, and its marks are the means around their 10% and 90% points. Its count includes its share of the bonds, so a formally empty shell has one too.", "Energies are from the valence-band top, and states are counted down to −17 eV. A shell may have gaps between its marks, so its centre is a mean and needn't be a level. Weight in a distant band can pull a mark far out, and the centre too.", "The shares of the highest filled and the lowest empty state are means over any states that are degenerate with them. Those within 0.3 eV can differ, since a flatter band nearby can outweigh that state.", "The rest of the states lies in shells that aren't named, such as most elements' outer s, or in no orbital, as between the atoms. Most metals' empty p shells aren't projected on, so their neighbours' counts and shares take in part of that weight.", "The empty d shell of Sr is projected on for the shares, and not for the counts.", "The d shell of Sr is wide enough to take in part of the neighbours' states, so its weight in the filled states can be too high.", "These states are calculated without spin–orbit coupling, which would split Sn 5p and Te 5p.", "The remaining notes are on the crystal's structure and ground state.", "Without spin–orbit coupling, a narrow gap in r²SCAN+rVV10 of a compound of Sb, Te, Hg or Tl can be too wide as well as too narrow.", "With spin–orbit coupling a gap in r²SCAN+rVV10 is usually too narrow, so it needn't be nearer the real one than the gap without."], "structure": {"cell": {"a": 4.657, "c": 13.226}, "sites": [["Sr", "1a", 0, 0, 0], ["Sr", "2h", 0.5, 0.5, 0.2523], ["Sn", "1b", 0, 0, 0.5], ["Te", "1c", 0.5, 0.5, 0], ["Te", "1d", 0.5, 0.5, 0.5], ["Te", "2g", 0, 0, 0.2547]], "relaxed_in": "r²SCAN+rVV10", "starting_structure": "a calculated one, made by putting other elements into a structure from the Materials Project or the Crystallography Open Database and relaxing it with the learned potential PET-OMat"}, "values": {"filled_shells": {"Sn 5s": {"electrons_per_atom": 1.9, "centre_eV": -5.98, "lower_mark_eV": -8.4, "upper_mark_eV": -0.8}, "Sn 5p": {"electrons_per_atom": 1.9, "centre_eV": null, "lower_mark_eV": null, "upper_mark_eV": -1.4}, "Te 5s": {"electrons_per_atom": 1.8, "centre_eV": -10.52, "lower_mark_eV": -10.9, "upper_mark_eV": -9.9}, "Te 5p": {"electrons_per_atom": 5.1, "centre_eV": -2.0, "lower_mark_eV": -3.2, "upper_mark_eV": -1.1}}, "shares_within_0.3_eV_of_the_valence_band_top_percent": {"Te 5p": 53, "Sn 5s": 27, "Sr 4d": 10, "Sn 5p": 8, "Te 5s": 1, "the rest": 2}, "shares_within_0.3_eV_of_the_conduction_band_bottom_percent": {"Sn 5p": 78, "Te 5s": 10, "Te 5p": 7, "Sn 5s": 1, "Sr 4d": 1, "the rest": 4}, "shares_of_the_highest_filled_state_percent": {"Te 5p": 59, "Sn 5s": 30, "Sr 4d": 9, "the rest": 2}, "shares_of_the_lowest_empty_state_percent": {"Sn 5p": 81, "Te 5s": 13, "Te 5p": 2, "the rest": 5}}, "ground_state": {"method": "r²SCAN+rVV10", "program": "our DFT code", "energy_above_hull_meV_per_atom": 24, "magnetic_order": "none"}, "notes_on_the_results": {"notes": ["Part of Sn 5p lies far down, among the s bands, which pull its lower mark down to −9.1 eV, and can pull its centre too, which comes out at −3.22 eV, so neither is given as a value."]}, "run_times": {"this_property": ["Our DFT code, r²SCAN+rVV10 single point with density of states, 2 runs (8 atoms, 147 k-points, 720-point k-mesh for the density of states): 13 to 18 s each on 16 vCPUs (AMD EPYC).", "Of these, the runs added for the analysis of the shells (methods run: r²SCAN+rVV10) used 4.8 vCPU-minutes.", "Of these, the runs added for the analysis of the band edges (methods run: r²SCAN+rVV10) used 3.5 vCPU-minutes.", "A calculation may also rest on runs that weren't added for it."]}}